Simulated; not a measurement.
{"formula": "Cs2SiS3", "space_group": "C2/m", "property": "electronic permittivity and Born charges", "method": {"name": "HSE06 perturbation theory, with the ions held, on the structure from r²SCAN+rVV10", "program": "dft", "known_error": "In our tests of HSE06 on 19 crystals without moments, the electronic permittivity was typically 2% from the measured one, and at worst 35% too low."}, "notes": ["Those differ slightly, which adds to the error of any difference between the runs, and can by itself fail a check.", "The indices and the reflectance, at normal incidence, hold well below the gap and above the vibrations, and the polarisability is by Clausius and Mossotti's relation. A single permittivity is a mean over directions, and the single index and the reflectance follow from the mean electronic permittivity. The principal indices are listed lowest first, and the birefringence is their spread.", "Tensors have x along a and y in the plane of a and b, and a Born tensor is that of the atom at its site's listed position, with a row for each direction of the field. An element's sites are numbered in the structure's order.", "The structure's stability wasn't tested in HSE06.", "The remaining notes are on the crystal's structure and ground state.", "The gap in r²SCAN+rVV10 is typically 20 to 30% too narrow, by our tests."], "caution": "Some of these results are doubtful; see the notes after them.", "structure": {"cell": {"a": 13.57, "b": 7.123, "c": 9.83, "beta": 124.89}, "sites": [["Cs", "4i", 0.0782, 0, 0.3569], ["Cs", "4i", 0.2979, 0, 0.1865], ["Si", "4i", 0.3881, 0, 0.8252], ["S", "4g", 0, 0.2734, 0], ["S", "4i", 0.2186, 0, 0.7796], ["S", "4i", 0.392, 0, 0.6174]], "relaxed_in": "r²SCAN+rVV10", "starting_structure": "a calculated one from the Materials Project"}, "values": {"electronic_permittivity": 3.31, "refractive_index": 1.82, "principal_refractive_indices": [1.757, 1.817, 1.879], "birefringence": 0.121, "reflectance_below_the_gap": 0.084, "electronic_polarisability_Å3_per_formula_unit": 20.2, "electronic_permittivity_tensor": [[3.33, 0, 0.08], [0, 3.09, 0], [0.08, 0, 3.5]], "born_charges_e": [{"site": "Cs1", "mean": 1.34, "tensor": [[1.19, 0, 0.24], [0, 1.38, 0], [0.19, 0, 1.45]]}, {"site": "Cs2", "mean": 1.32, "tensor": [[1.37, 0, -0.12], [0, 1.32, 0], [-0.08, 0, 1.27]]}, {"site": "Si", "mean": 2.38, "tensor": [[2.68, 0, 0.21], [0, 1.29, 0], [0.2, 0, 3.18]]}, {"site": "S1", "mean": -1.6, "tensor": [[-1.02, 0, -0.5], [0, -1.67, 0], [-0.47, 0, -2.1]]}, {"site": "S2", "mean": -1.74, "tensor": [[-2.53, 0, -0.2], [0, -1.16, 0], [-0.38, 0, -1.53]]}, {"site": "S3", "mean": -1.71, "tensor": [[-1.68, 0, 0.37], [0, -1.16, 0], [0.53, 0, -2.28]]}]}, "ground_state": {"method": "r²SCAN+rVV10", "program": "dft", "energy_above_hull_meV_per_atom": 0, "magnetic_order": "none"}, "notes_on_the_results": {"notes": ["The field's k-mesh was a little too coarse. So HSE06's response is corrected by two thirds of the change that r²SCAN shows from that mesh to a converged one, since HSE06's electronic permittivity changed by about that share in our tests. Uncorrected, the mean electronic permittivity is 3.26."]}, "run_times": {"this_property": ["HSE06 single point (12 atoms, 8 k-points): 8 s on 16 vCPUs (AMD EPYC).", "HSE06 DFPT permittivity and Born charges with their ground state (12 atoms, 8 k-points): 8.5 min on 16 vCPUs (AMD EPYC).", "r²SCAN DFPT permittivity and Born charges with their ground state (12 atoms, 8 k-points): 2.0 min on 4 vCPUs (AMD EPYC).", "r²SCAN DFPT permittivity and Born charges with their ground state (12 atoms, 30 k-points, further k-points of its own for the field's response): 24 s on 4 vCPUs (AMD EPYC 9R45).", "Together these used 2.5 vCPU-hours."]}}